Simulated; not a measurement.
{"formula": "Mg8Rh2Pd", "space_group": "C2/m", "property": "electric field gradients and quadrupole couplings", "method": {"name": "r²SCAN", "program": "our DFT code", "known_error": "In our tests on 74 crystals, 83 quadrupole couplings of various elements lay typically 10% from the measured ones, and within 25% four times in five, though small ones can be far off."}, "notes": ["The gradients are for atoms at rest. Vzz is the tensor's principal value of largest size. A coupling is the size of eQVzz/h, for the isotope's tabulated quadrupole moment Q (Stone, IAEA, INDC(NDS)-0833, 2021). A site's number counts its element's sites in the structure's order.", "The gradient at Pd is what is left of large parts that cancel. In our repeats of gradients over 0.3 × 10²¹ V/m² that passed our other checks, our DFT code's and VASP's sizes differed by over a quarter at 3 of 36 sites of Pd and 12 of 55 of Pt."], "caution": "Some of these results are doubtful; see the notes after them.", "values": {"sites": {"Mg1": {"Vzz_1e21_V_per_m2": 1.22, "asymmetry": 0.32, "Vzz_axis": "towards a neighbouring Rh", "isotope": "25Mg", "quadrupole_coupling_size_MHz": 5.88, "highest_NQR_line_MHz": 1.73}, "Mg2": {"Vzz_1e21_V_per_m2": -0.84, "asymmetry": 0.02, "Vzz_axis": "at 39° to its shortest bond (to Rh)", "isotope": "25Mg", "quadrupole_coupling_size_MHz": 4.05, "highest_NQR_line_MHz": 1.21}, "Mg3": {"Vzz_1e21_V_per_m2": 0.92, "asymmetry": 0.42, "Vzz_axis": "at 47° to its shortest bond (to Rh)", "isotope": "25Mg", "quadrupole_coupling_size_MHz": 4.4, "highest_NQR_line_MHz": 1.28}, "Mg4": {"Vzz_1e21_V_per_m2": -1.37, "asymmetry": 0.14, "Vzz_axis": "along its bonds to Mg and Rh", "isotope": "25Mg", "quadrupole_coupling_size_MHz": 6.57, "highest_NQR_line_MHz": 1.96}, "Rh": {"Vzz_1e21_V_per_m2": -0.8, "asymmetry": 0.78}, "Pd": {"Vzz_1e21_V_per_m2": 1.81, "asymmetry": 0.88, "isotope": "105Pd", "quadrupole_coupling_size_MHz": 28.8, "highest_NQR_line_MHz": 7.77}}}, "structure": {"cell": {"a": 13.941, "b": 4.493, "c": 6.922, "beta": 116.86}, "sites": [["Mg", "4i", 0.1179, 0, 0.4491], ["Mg", "4i", 0.1755, 0, 0.9174], ["Mg", "4i", 0.3474, 0, 0.7876], ["Mg", "4i", 0.4621, 0, 0.2724], ["Rh", "4i", 0.2883, 0, 0.3495], ["Pd", "2a", 0, 0, 0]], "relaxed_in": "r²SCAN", "starting_structure": "a calculated one from the Alexandria database"}, "ground_state": {"method": "r²SCAN", "program": "our DFT code", "energy_above_hull_meV_per_atom": 24, "magnetic_order": "none"}, "notes_on_the_results": {"notes": ["At Rh and Pd, a coarser mesh of k-points may change the gradient by up to a quarter, or by 0.04 × 10²¹ V/m² where it is small.", "Where the asymmetry is near 1, Vzz's sign and axis say little."]}, "run_times": {"this_property": ["Our DFT code, r²SCAN single point with electric field gradients, 2 runs (11 atoms): 11 s (480 k-points) and 20 s (1,125 k-points) on 16 vCPUs (AMD EPYC)."]}}